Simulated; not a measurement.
{"formula": "Li3Ca2RuO6", "space_group": "C2/m", "property": "effective masses", "method": {"name": "r²SCAN without spin–orbit coupling or phonons, as the bare bands' conductivity masses, averaged over each edge's carriers at 300 K", "program": "The DFT code and BoltzTraP2 26.3.1"}, "notes": ["A carrier's mass is the harmonic mean over directions.", "The distance to the next band is the least at one k-point, among the states within 0.1 eV of the edge.", "The masses are averaged over magnetic domains.", "The moments are held in their order, which a real crystal may have lost at 300 K. Another order, even of nearly the same energy, can halve or double a heavy mass.", "The remaining notes are on the crystal's structure and ground state.", "r²SCAN can choose the wrong magnetic order, or give one to a crystal that really has none."], "caution": "Some of these results are doubtful; see the notes after them.", "values": {"electron_mass_mₑ": 18, "electron_masses_by_direction_mₑ": {"along b": 12, "at 13° from the normal to the bc plane": 17, "at 13° from c": 42}, "electron_density_of_states_mass_mₑ": 15, "effective_density_of_conduction_states_at_300_K_per_cm3": 1.5e+21, "distance_to_the_next_conduction_band_of_its_spin_eV": 0.0, "hole_mass_mₑ": 6.9, "hole_masses_by_direction_mₑ": {"along b": 5.5, "at 2° from the normal to the ab plane": 6.5, "at 2° from a": 9.8}, "hole_density_of_states_mass_mₑ": 8.3, "effective_density_of_valence_states_at_300_K_per_cm3": 6e+20, "distance_to_the_next_valence_band_of_its_spin_eV": 0.04}, "structure": {"cell": {"a": 5.482, "b": 9.935, "c": 5.162, "beta": 108.27}, "sites": [["Li", "2a", 0, 0, 0], ["Li", "4g", 0, 0.3759, 0], ["Ca", "4h", 0, 0.1699, 0.5], ["Ru", "2d", 0, 0.5, 0.5], ["O", "4i", 0.2713, 0, 0.7317], ["O", "8j", 0.2115, 0.3593, 0.738]], "relaxed_in": "r²SCAN", "starting_structure": "a calculated one from the Alexandria database"}, "ground_state": {"method": "r²SCAN", "program": "dft", "energy_above_hull_meV_per_atom": 35, "magnetic_order": "antiferromagnetic"}, "notes_on_the_results": {"notes": ["The gap of these bands, 1.69 eV, is well under HSE06's, 3.04, so their edges may be other states than the real ones, or have other shapes.", "The magnetic cell is twice as large as the crystal's primitive cell. That folds the bands, so the next band can be the same one, brought from another wavevector.", "The remaining notes are on the crystal's structure and ground state.", "Without a U, the gap in r²SCAN of a compound with moments on an open d shell can be several times too narrow.", "The ground state leaves out spin–orbit coupling, which is strong on Ru, and can change or remove the moments, and with them the order and any gap."], "on_the_method": {"known_error": "We have no test on magnets or on bands as narrow as its electrons' and holes', whose masses depend strongly on the functional, and whose real carriers often hop as small polarons."}}, "run_times": {"this_property": ["r²SCAN single point with band energies, 5 runs (24 atoms, 144 k-points, spin-polarised): from 27 s (bands at 1 k-point) to 73 s (bands at 320 k-points) on 16 vCPUs, summing to 3.7 min.", "BoltzTraP2, band interpolation and Boltzmann transport (24 atoms, 12 bands, 358 irreducible k-points): 5 s on 4 vCPUs (AMD EPYC).", "Together these used 60 vCPU-minutes."]}}